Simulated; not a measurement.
{"formula": "Li3FeF6", "space_group": "Pna2_1", "property": "Bader charges", "method": {"name": "r²SCAN+U (U = 2.5 eV on Fe), with Bader's analysis of the density", "program": "our DFT code", "known_error": "In our tests on over 100 crystals, our DFT code's and VASP's mean charges of an element differed by 0.01 e in the median, and by about 0.3 e at most, in perchlorates, where our DFT code's match a calculation with all the electrons."}, "notes": ["A Bader charge is not an oxidation state: in a salt it's usually smaller, and in an alloy it also counts how the atoms share the space.", "Our own script averages the atoms' charges, and gives any maximum of the density on a bond between two like atoms of a non-metal or metalloid to those atoms.", "The remaining notes are on the crystal's structure and ground state.", "In our tests on five chlorides and bromides, the gap in r²SCAN with a U was up to 1.5 eV too narrow. We have tested no fluoride, whose gap may be several eV too narrow.", "r²SCAN+U can choose the wrong magnetic order, or give one to a crystal that really has none."], "caution": "The crystal's structure or ground state is in some doubt; see the notes after the results.", "structure": {"cell": {"a": 9.52, "b": 8.434, "c": 5.003}, "sites": [["Li", "4a", 0.1026, 0.0524, 0], ["Li", "4a", 0.1247, 0.6373, 0.4916], ["Li", "4a", 0.1489, 0.4481, 0.9979], ["Fe", "4a", 0.1287, 0.2587, 0.4985], ["F", "4a", 0.0095, 0.4187, 0.675], ["F", "4a", 0.0205, 0.0918, 0.656], ["F", "4a", 0.0228, 0.2556, 0.1679], ["F", "4a", 0.2305, 0.4409, 0.3512], ["F", "4a", 0.2412, 0.2659, 0.819], ["F", "4a", 0.2489, 0.6092, 0.8155]], "relaxed_in": "r²SCAN+U (U = 2.5 eV on Fe)", "starting_structure": "a calculated one from the Materials Cloud three-dimensional crystals database, as copied in the data set Massive Atomic Diversity"}, "values": {"mean_charges_e": {"Li": 0.92, "Fe": 2.14, "F": -0.82}, "mean_basin_volumes_Å3": {"Li": 2.9, "Fe": 7.2, "F": 14.1}}, "ground_state": {"method": "r²SCAN+U", "program": "our DFT code", "energy_above_hull_meV_per_atom": 0, "magnetic_order": "ferromagnetic", "kind_of_order_is_decided_in_this_method": false}, "notes_on_the_results": {"notes": ["The remaining notes are on the crystal's structure and ground state.", "The magnetic order is undecided, since the lowest states are too close to rank with confidence.", "The gap depends on the order: in r²SCAN+U and on the same k-points, another state, with opposed spins and no net moment, has a gap that is 0.05 eV wider."]}, "run_times": {"this_property": ["Our DFT code, r²SCAN+U single point with Bader charges (40 atoms, 120 k-points, spin-polarised): 80 s on 16 vCPUs (AMD EPYC)."]}}